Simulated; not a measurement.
{"formula": "W", "space_group": "Pm-3n", "property": "dilute substitutional solute", "of": {"solute": "Y"}, "method": {"name": "r²SCAN supercell, relaxed in a fixed cell and corrected for its strain", "program": "dft", "known_error": "In pure non-magnetic metals, plain r²SCAN missed 22 measured heats of solution by 0.13 eV on average and up to 0.5, 32 changes of volume by 0.6 Å³ and up to 3.8, with transition metals' the worst, and 18 bindings with a vacancy by 0.07 eV and up to 0.2, and all three heats at saturation were 0.3 to 0.7 eV too high."}, "notes": ["One atom of Y took the place of one of W in a supercell of 64 atoms that repeats every 10.1 Å, and the atoms were relaxed in the fixed cell. Each of two unlike sites was calculated.", "No site between the atoms was calculated. Each relaxation kept its starting symmetry, so a lower form with less would have been missed. Zero-point motion and the entropy of vibrations are left out.", "An element's sites are numbered in the order in which the structure lists them.", "The values leave out spin–orbit coupling.", "The remaining notes are on the crystal's structure and ground state.", "A real form can lie above another if it is made at high pressure or temperature. DFT can also misrank two forms, as r²SCAN puts rutile above anatase, and hcp Co above bcc."], "values": {"replaces": "W", "site": ["W", "6c", 0.25, 0, 0.5], "heat_of_solution_from_its_element_eV": 2.75, "the_same_with_the_replaced_atom_put_in_its_reference_form_eV": 2.64, "heat_of_solution_at_saturation_eV": null, "change_of_volume_Å3_per_solute_atom": 7.1, "strongest_binding_with_a_neighbouring_vacancy_that_is_not_rare_eV": 1.9}, "structure": {"cell": {"a": 5.054}, "sites": [["W", "2a", 0, 0, 0], ["W", "6c", 0.25, 0, 0.5]], "relaxed_in": "r²SCAN", "starting_structure": "a calculated one from the Open Quantum Materials Database"}, "ground_state": {"method": "r²SCAN", "program": "dft", "energy_above_hull_meV_per_atom": 111, "magnetic_order": "none"}, "notes_on_the_results": {"notes": ["Its heat of solution on W2 is 2.64 eV, counted from hcp Y (space group P6_3/mmc, ferromagnetic in r²SCAN, unlike the real metal; the moments lower it by about 40 meV per atom). It would be 3.61 eV on W1. None of the compounds of Y that were calculated would form first, so the heat at saturation is the same. The higher that is, the less dissolves. The heats in these notes put the replaced atom in its element's reference form, which by this method lies 110 meV per atom below the host. That lowers them by as much, or by more where a compound sets one. The heat at saturation isn't settled for this form of the host, and is only for information.", "Relaxing moves the nearest atoms: 6 W by 0.07 Å outwards on average. By the cell's stress and the host's bulk modulus, each atom of Y would swell the crystal by 7.1 Å³, or 44% of a mean atom's volume. For the fixed cell's strain, 0.03 eV has been taken off its energy there. No moment was put on the solute.", "Its binding energy with a vacancy of W2 at 2.53 Å is 1.90 eV, so they attract. There the Y, which is on W2, moves 0.75 Å towards the empty site, which is 29% of the way. With other neighbours it is 0.69 eV for W1 at 2.83 Å. Each is counted from the solute and the vacancy in cells of their own, with every cell corrected for its strain. A lone vacancy takes 3.74 eV on W2 and 4.17 eV on W1. A kind that takes over 0.3 eV more than the cheapest is rare, and its binding doesn't count.", "The remaining notes are on the crystal's structure and ground state.", "The crystal lies 111 meV per atom above another structure of this formula, a measured one (COD 9006486) in space group Im-3m."]}, "run_times": {"this_property": ["Choice of a supercell: 2 s on 16 vCPUs (AMD EPYC).", "r²SCAN single point, 3 runs (8 atoms, 1,024 k-points): 7 to 11 s each on 4 vCPUs (AMD EPYC), summing to 27 s.", "r²SCAN single point, 12 runs: from 31 s (63 atoms, 3×3×3 k-mesh, spin-polarised) to 4.9 min (63 atoms, 128 k-points) on 16 vCPUs (AMD EPYC), summing to 23 min.", "r²SCAN relaxation in a fixed cell, 12 runs (3×3×3 k-mesh): from 20 s (64 atoms, 4 steps) to 2.5 min (63 atoms, 7 steps) on 16 vCPUs, summing to 15 min.", "Together these used 10 vCPU-hours.", "Its runs, timed or not, include those on the perfect crystal, but not any shared ones behind its elements' energies and its competing phases."]}}